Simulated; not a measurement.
{"formula": "Cd2(SO4)(OH)2", "space_group": "P2_1/c", "property": "Bader charges", "method": {"name": "r²SCAN, with Bader's analysis of the density", "program": "our DFT code", "known_error": "In our tests on over 100 crystals, our DFT code's and VASP's mean charges of an element differed by 0.01 e in the median, and by about 0.3 e at most, in perchlorates, where our DFT code's match a calculation with all the electrons."}, "notes": ["Sites are numbered by element in the order of the structure's list, and are given only where an element's atoms differ by 0.05 e or more.", "A Bader charge is not an oxidation state: in a salt it's usually smaller, and in an alloy it also counts how the atoms share the space.", "Our own script averages the atoms' charges, and gives any maximum of the density on a bond between two like atoms of a non-metal or metalloid to those atoms.", "The remaining notes are on the crystal's structure and ground state.", "The gap in r²SCAN is typically 20 to 30% too narrow, by our tests."], "structure": {"cell": {"a": 6.958, "b": 7.56, "c": 11.439, "beta": 119.86}, "sites": [["Cd", "4e", 0.1553, 0.0353, 0.1676], ["Cd", "4e", 0.3273, 0.1663, 0.5026], ["H", "4e", 0.0775, 0.7146, 0.0457], ["H", "4e", 0.2348, 0.6746, 0.867], ["S", "4e", 0.3097, 0.0082, 0.7819], ["O", "4e", 0.0281, 0.1899, 0.9753], ["O", "4e", 0.1573, 0.5914, 0.312], ["O", "4e", 0.2462, 0.5154, 0.1389], ["O", "4e", 0.3029, 0.2002, 0.8088], ["O", "4e", 0.3199, 0.5687, 0.8756], ["O", "4e", 0.4608, 0.0587, 0.13]], "relaxed_in": "r²SCAN", "starting_structure": "a calculated one from the Materials Project"}, "values": {"mean_charges_e": {"Cd": 1.41, "H": 0.61, "S": 4.07, "O": -1.35}, "charges_of_unlike_sites_e": {"O1": -1.23, "O2": -1.42, "O3": -1.42, "O4": -1.41, "O5": -1.23, "O6": -1.41}, "mean_basin_volumes_Å3": {"Cd": 15.2, "H": 2.2, "S": 3.5, "O": 15.3}}, "ground_state": {"method": "r²SCAN", "program": "our DFT code", "energy_above_hull_meV_per_atom": 0, "magnetic_order": "none"}, "run_times": {"this_property": ["Our DFT code, r²SCAN single point with Bader charges (44 atoms, 80 k-points): 34 s on 16 vCPUs (AMD EPYC)."]}}